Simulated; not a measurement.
{"formula": "La6FeAs2", "space_group": "P-62m", "property": "plasma frequency and Fermi velocity", "method": {"name": "r²SCAN+rVV10", "program": "The DFT code and BoltzTraP2 26.3.1", "known_error": "In our tests on 28 metals, its plasma frequencies missed the measured ones by 13% in the median and were mostly too high, most of all in the magnets Fe and FeSn, at 1.7 and 2.6 times the measured."}, "notes": ["BoltzTraP2 interpolated the bands from 1337 irreducible k-points. The sums over the Fermi surface are at 300 K, without spin–orbit coupling. The plasma frequency is Drude's, unscreened. All electrons are taken to have one mean free path λ, which isn't calculated. Correlations that make electrons heavier are left out.", "These are the figures of the magnetic order that is given, and can change much with that order.", "The remaining notes are on the crystal's structure and ground state.", "r²SCAN puts the magnetic metals Cr, Fe and Co too low in energy beside many of their compounds, so one that has been made can seem unstable, most of all where that element is among its competing phases.", "r²SCAN+rVV10 can give a metal moments that are too large, or that the real one lacks, and can choose the wrong order."], "caution": "The crystal's structure or ground state is in some doubt; see the notes after the results.", "values": {"plasma_frequency_eV": 1.78, "rms_fermi_velocity_1e5_m_per_s": 1.88, "resistivity_times_mean_free_path_1e-16_ohm_m2": 31.4, "lowest_plasma_frequency_eV": 1.66, "highest_plasma_frequency_eV": 2.01, "resistivity_times_mean_free_path_along_best_axis_1e-16_ohm_m2": 24.8, "resistivity_times_mean_free_path_along_worst_axis_1e-16_ohm_m2": 36.2}, "structure": {"cell": {"a": 8.043, "c": 4.452}, "sites": [["La", "3f", 0.436, 0, 0], ["La", "3g", 0.7664, 0, 0.5], ["Fe", "1a", 0, 0, 0], ["As", "2d", "1/3", "2/3", 0.5]], "relaxed_in": "r²SCAN+rVV10", "starting_structure": "a calculated one from the Alexandria database"}, "ground_state": {"method": "r²SCAN+rVV10", "program": "dft", "energy_above_hull_meV_per_atom": 93, "magnetic_order": "antiferromagnetic"}, "notes_on_the_results": {"notes": ["The plasma frequency is 1.66 eV in the ab plane and 2.01 along c, with a root mean square of 1.78. On their own k-mesh, these sums have 0.96 states per eV and atom at the Fermi level.", "The resistivity times λ is 36.2 × 10⁻¹⁶ Ω m² in the ab plane and 24.8 along c, with a harmonic mean of 31.4.", "The remaining notes are on the crystal's structure and ground state.", "In its magnetic order, a distortion shifts atoms by up to 0.01 Å, which is averaged out in the structure that is given."]}, "run_times": {"this_property": ["r²SCAN+rVV10 single point with band energies, 12 runs (18 atoms, 180 k-points, spin-polarised): from 66 s (bands at 33 k-points) to 7.2 min (bands at 320 k-points) on 16 vCPUs (AMD EPYC), summing to 52 min.", "BoltzTraP2, band interpolation and Boltzmann transport, 5 runs (18 atoms, 22 bands): from 4 s (84 irreducible k-points) to 15 s (1,337 irreducible k-points) on 4 vCPUs (Intel Xeon), summing to 36 s.", "Together these used 14 vCPU-hours."]}}